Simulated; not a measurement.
{"subject": "Segregation of Al in place of Ru to the Σ5 (210)[001] symmetric tilt boundary of RuAl (CsCl type)", "series": ["Guests in place of Ru at the Σ5 (210)[001] symmetric tilt boundary of RuAl (CsCl type), in which the guest changes", "Al in place of Ru at the grain boundaries of RuAl (CsCl type), in which the boundary changes"], "method": "Plane-wave PAW r²SCAN, at a cutoff of 450 eV, with no spin–orbit coupling, zero-point energy or entropy. The periodic cell has 204 sites and one guest for every 1.19 nm² of the boundary, 8.9 Å from its images. Its size is fixed, and its second boundary, whose atoms are held, is 11.6 Å away. The learned potential PET-MAD proposed forms at the boundary from 59 starts. r²SCAN relaxed 5 of those forms, mostly the likeliest to be lowest. The perfect crystal, in a cell of 128 sites, was searched likewise. A guest beside a vacancy wasn't tried, and a large one may lie lower there. Relaxations ran to 0.015 eV/Å, looser than the program's default, on 3 k-points with a Gaussian smearing of 0.25 eV. Each energy is a single point on 20 k-points, at a smearing of 0.15 eV, with a search for lower electronic states, extrapolated to no smearing. In those the program solves a few k-points and interpolates to the rest, which isn't its default, and the search's trials take a coarser mesh. The other cells' meshes are about as dense. The other methods are such single points on r²SCAN's lowest structures, scaled to their own volume of RuAl: PBEsol (360 eV, lengths × 0.9975) and RPBE (360 eV, lengths × 1.0131). Neighbours are an element's atoms up to 1.25 times as far as its nearest. A Bader charge is left out where the program warned that the basins are ill-defined. A segregation energy is a form's energy less that of the guest's lowest form in the perfect crystal, so a negative one means that the boundary binds it. The perfect crystal's lowest form was also relaxed in r²SCAN in a cell of 432 sites. That changes its lowest energy by -0.13 eV in r²SCAN, and the segregation energies count from there. PBEsol and RPBE take r²SCAN's change. Whether the guest would dissolve or precipitate isn't tested.", "known_errors": "In our tests on 6 cases in conducting compounds, twice the area moved the lowest segregation energy by 0.03 eV on average (3% of the mean size, and at most 0.05 eV), and the change in the work of separation by 0.02 eV on average (2% of the mean size, and at most 0.03 eV). Harder searches on other potentials found a form over 0.05 eV lower, in the bulk or at the boundary, in 1 of 20 random cases, and on the faces in 1 of 20. The wider cells were of NiAl, RuAl and TiN, the searches were in those, ZrN and TaN, and neither had a silicide or an antisite. ", "lab_check": "Too few measurements could be compared to pass or fail our segregation energies in conducting compounds. Against the only one, a loosely measured free energy in NiAl, r²SCAN bound the guest too strongly, by 438% of the measured size.", "clean_boundary": {"method": "r²SCAN", "crystal": "CsCl type", "sigma": 5, "disorientation_deg": 36.87, "energy_J_m2": 1.198, "excess_volume_A": 0.22, "work_of_separation_J_m2": 3.83, "roomiest_hole_radius_A": 2.08, "roomiest_hole_radius_in_the_bulk_A": 1.67, "repeat_in_coincidence_cells": 2, "found_by": "A search of 1,671 trials on interatomic potentials, ranked by the learned PET-MAD, varied the grains' slide, the boundary's number of atoms and its repeat, at the crystal's composition. r²SCAN relaxed the lowest candidates, and this is the lowest of those that ended soundly, or the simplest that ties with it."}, "in_the_perfect_crystal": [{"form": "in place of Ru", "r²SCAN": {"site_without_the_guest": {"neighbours": "8 Al at a mean 2.58 Å and 6 Ru at a mean 2.98 Å", "Voronoi_volume_A3": 13.3}, "guest_to_neighbours_A": {"Al": [2.72, 2.72, 2.72, 2.72, 2.72, 2.72, 2.72, 2.72], "Ru": [2.88, 2.88, 2.88, 2.88, 2.88, 2.88]}, "guest_Voronoi_volume_A3": 14.4, "largest_move_of_the_host_A": 0.14, "guest_Bader_charge_e": 0.66}}], "at_the_boundary": [{"form": "in place of Ru, 0.8 Å from the plane (the roomiest site)", "such_places_per_nm2": 2.51, "r²SCAN": {"site_without_the_guest": {"neighbours": "3 Al at a mean 2.67 Å and 8 Ru at a mean 2.77 Å", "Voronoi_volume_A3": 15.0}, "guest_to_neighbours_A": {"Ru": [2.47, 2.47, 2.6, 2.6, 2.72, 2.72], "Al": [2.56, 2.81, 2.95, 2.96]}, "guest_Voronoi_volume_A3": 14.7, "largest_move_of_the_host_A": 0.31, "segregation_energy_eV": -1.48}}, {"form": "in place of Ru, 2.8 Å from the plane", "such_places_per_nm2": 2.51, "r²SCAN": {"site_without_the_guest": {"neighbours": "7 Ru at a mean 2.84 Å and 6 Al at a mean 2.62 Å", "Voronoi_volume_A3": 13.6}, "guest_to_neighbours_A": {"Ru": [2.53, 2.53, 2.67, 2.78, 2.94, 2.98, 2.98], "Al": [2.67, 2.67, 2.7, 2.7, 2.7, 2.7]}, "guest_Voronoi_volume_A3": 13.7, "largest_move_of_the_host_A": 0.22, "guest_Bader_charge_e": 1.65, "segregation_energy_eV": -0.15}}, {"form": "in place of Ru, 0.5 Å from the plane", "such_places_per_nm2": 2.51, "r²SCAN": {"site_without_the_guest": {"neighbours": "8 Al at a mean 2.67 Å and 8 Ru at a mean 3.14 Å", "Voronoi_volume_A3": 14.5}, "guest_off_that_site_A": 0.57, "guest_to_neighbours_A": {"Ru": [2.61, 2.61, 2.95, 2.96, 3.0, 3.12], "Al": [2.72, 2.72, 2.73, 2.73, 2.73, 2.73, 3.3, 3.3]}, "guest_Voronoi_volume_A3": 15.4, "largest_move_of_the_host_A": 0.24, "guest_Bader_charge_e": 1.15, "segregation_energy_eV": 0.0}}, {"form": "in place of Ru, 1.6 Å from the plane", "such_places_per_nm2": 2.51, "r²SCAN": {"site_without_the_guest": {"neighbours": "6 Al at a mean 2.55 Å and 7 Ru at a mean 2.88 Å", "Voronoi_volume_A3": 13.2}, "guest_to_neighbours_A": {"Ru": [2.56, 2.57, 2.62, 2.69, 2.96, 2.98], "Al": [2.58, 2.58, 2.62, 2.63, 2.74, 2.74]}, "guest_Voronoi_volume_A3": 13.5, "largest_move_of_the_host_A": 0.16, "guest_Bader_charge_e": 1.59, "segregation_energy_eV": 0.34}}, {"form": "in place of Ru, 3.5 Å from the plane (the tightest site)", "such_places_per_nm2": 2.51, "r²SCAN": {"site_without_the_guest": {"neighbours": "8 Al at a mean 2.55 Å and 6 Ru at a mean 3.01 Å", "Voronoi_volume_A3": 12.9}, "guest_to_neighbours_A": {"Al": [2.63, 2.63, 2.65, 2.65, 2.69, 2.7, 2.7, 2.7], "Ru": [2.64, 2.73, 2.91, 2.91, 3.09, 3.29]}, "guest_Voronoi_volume_A3": 13.8, "largest_move_of_the_host_A": 0.17, "guest_Bader_charge_e": 1.25, "segregation_energy_eV": 0.58}}], "lowest_form": {"segregation_energy_eV": {"r²SCAN": -1.48, "PBEsol": -1.54, "RPBE": -1.44}, "agreement": "The methods agree on the sign. In r²SCAN, PBEsol and RPBE the boundary binds the guest. They span 0.10 eV, or 6% of the largest."}, "cohesion": {"method": "The cell is parted at the weakest cut that was found for the clean boundary (others may be as weak) by 13 Å of vacuum, with a dipole correction, and relaxed. The change in the work of separation is the guest's energy on the faces less that in its lowest form at the boundary (Rice and Wang's measure), so a positive one strengthens it and a negative one embrittles it. This is ideal brittle parting, with no plasticity, and it matters only as far as the guest gathers there. r²SCAN relaxed 1 of the potential's forms on the faces.", "lab_check": "Too few measurements could be compared to pass or fail our changes to cohesion in conducting compounds. r²SCAN had the right sign for 0 of 2 guests that mechanical tests find to strengthen NiAl's boundaries, or for 2 of 2 with the guest left where the cut finds it. No other compound was checked.", "doubts": ["Some of these results are doubtful; see the notes after them."], "with_the_guest_in_its_lowest_form_on_or_just_under_either_face": {"form": "in place of Ru, 1.1 Å beneath the outermost plane of a face that ends in Al, though open to the vacuum", "r²SCAN": {"site_without_the_guest": {"neighbours": "8 Ru at a mean 2.69 Å and 3 Al at a mean 3.00 Å"}, "guest_to_neighbours_A": {"Ru": [2.56, 2.56, 2.57, 2.57, 2.59, 2.59, 3.12, 3.12], "Al": [3.01, 3.03, 3.05]}, "largest_move_of_the_host_A": 0.18, "guest_Bader_charge_e": 1.81, "change_in_work_function_eV": -0.05, "segregation_energy_eV": -2.12}, "change_in_work_of_separation_eV_per_guest": {"r²SCAN": -0.65, "PBEsol": -0.67, "RPBE": -0.63}, "at_this_coverage": {"r²SCAN": {"J_m2": -0.09, "percent_of_the_clean_work": -2.3}}, "agreement": "The methods agree on the sign. In r²SCAN, PBEsol and RPBE it lowers the work of separation of the boundary. They span 0.04 eV, or 6% of the largest."}, "with_the_guest_left_where_that_cut_finds_it": "the same form", "notes_on_the_results": {"doubts": ["In r²SCAN, on the faces, the cell without the guest is magnetic, which may be an artefact."]}}, "structure": {"about": "The lowest form at the boundary, relaxed in r²SCAN, in Å, from the guest outwards. The boundary is normal to z.", "cell": [[8.949, 0.0, 0.0], [0.0, 13.341, 0.0], [0.0, 0.0, 23.119]], "atoms": "Al 0.00 0.00 0.00; Ru 1.55 0.63 -1.82; Ru -1.55 0.63 -1.82; Al 0.00 0.31 2.54; Ru -1.48 -2.03 -0.66; Ru 1.48 -2.03 -0.66; Ru 1.49 1.96 1.17; Ru -1.49 1.96 1.16; Al 0.00 2.56 -1.15; Al 0.00 -2.72 1.16; Al 0.00 -1.34 -2.64; Ru 3.16 -0.13 0.15; Ru -3.16 -0.14 0.15; Ru 1.50 -1.76 2.87; Ru -1.50 -1.76 2.87; Al 2.99 0.34 2.52; Al -2.99 0.34 2.52; Al 3.01 2.54 -1.04; Al -3.01 2.54 -1.04; Al 0.00 1.31 -3.91; Al 0.00 4.01 1.19; Al 2.99 -2.71 1.13; Al -2.99 -2.71 1.13; Al 2.95 -1.37 -2.67; Al -2.95 -1.37 -2.67; Al 0.00 -4.12 -1.20; Al 0.00 2.90 3.62; Ru 1.49 0.97 4.34; Ru -1.50 0.97 4.34; Ru 1.50 3.25 -3.16; Ru -1.50 3.25 -3.16; Ru 1.48 -0.69 -4.60; Ru -1.48 -0.69 -4.60; Ru 4.47 0.58 -1.87; Ru 1.49 4.63 -0.62; Ru -1.49 4.63 -0.62; Ru 1.48 -3.39 -3.23; Ru -1.49 -3.39 -3.23; Ru 4.47 -2.14 -0.76; Al 0.00 -1.08 4.94; Al 2.95 1.30 -3.95; Al -2.96 1.30 -3.95; Ru 1.49 -4.78 1.08; Ru -1.49 -4.78 1.08; Ru 4.47 2.11 1.37; Al 2.95 4.06 1.20; Al -2.96 4.06 1.20; Al 2.93 -4.14 -1.21; Al -2.93 -4.14 -1.21; Al 0.00 -3.75 3.64; Al 3.00 2.91 3.61; Al -3.00 2.91 3.61; Ru 4.47 -1.73 2.83; Al 2.99 -1.08 4.94; Al -2.99 -1.08 4.94; Al 0.00 -2.73 -5.21; Al 0.00 5.29 -2.64; Ru 1.48 4.92 2.93; Ru -1.48 4.92 2.93; Al 2.99 -3.75 3.63; Al -2.99 -3.74 3.63; Ru 4.47 0.96 4.36; Ru 4.47 3.20 -3.14; Ru 1.48 1.97 -5.94; Ru -1.49 1.97 -5.94; Ru 4.47 -0.69 -4.59; Ru 4.47 -3.39 -3.23; Ru 4.47 4.64 -0.60; Al 0.00 3.93 -5.17; Ru 1.48 -6.04 -1.95; Ru -1.49 -6.05 -1.95; Ru 1.49 -3.04 5.61; Ru -1.49 -3.04 5.61; Al 0.00 1.67 6.34; Al 2.98 -2.73 -5.21; Al -2.98 -2.73 -5.21; Al 0.00 0.00 -6.61; Ru 4.47 -4.77 1.08; Al 3.00 5.29 -2.63; Al -3.00 5.29 -2.63; Al 0.00 6.66 -0.07; Al 0.00 -5.37 -3.96; Al 0.00 -6.35 2.52; Ru 1.50 3.64 5.59; Ru -1.50 3.64 5.59; Ru 1.49 -0.37 6.94; Ru -1.49 -0.37 6.93; Al 2.99 3.92 -5.17; Al -2.99 3.92 -5.17; Al 2.98 1.67 6.34; Al -2.98 1.67 6.34; Al 2.98 0.00 -6.60; Al -2.98 0.00 -6.60; Ru 4.47 4.94 2.91; Al 2.98 -6.67 -0.08; Al -2.98 6.67 -0.08; Al 2.98 -5.37 -3.96; Al -2.98 -5.37 -3.96; Ru 1.49 -5.68 4.35; Ru -1.49 -5.68 4.35; Al 2.98 -6.35 2.52; Al -2.98 -6.35 2.52; Al 0.00 5.62 4.99; Ru -1.49 -2.03 -7.20; Ru 1.49 -2.03 -7.20; Ru -1.49 5.95 -4.60; Ru 1.49 5.95 -4.60; Ru 4.47 1.96 -5.93; Ru 1.49 -4.70 -5.96; Ru -1.49 -4.70 -5.96; Ru 4.47 -6.02 -1.94; Ru 4.47 -3.04 5.60; Al 0.00 -2.36 7.59; Ru 4.47 3.64 5.60; Al 2.98 5.62 4.97; Al -2.99 5.62 4.97; Al 0.00 -4.98 6.41; Ru 4.47 -0.38 6.94; Al 0.00 2.66 -7.93; Ru 4.47 -5.69 4.34; Al 2.98 -2.36 7.59; Al -2.98 -2.36 7.59; Al 2.98 -4.98 6.41; Al -2.99 -4.98 6.41; Ru 1.49 4.60 -7.21; Ru -1.49 4.60 -7.21; Ru 4.47 -2.03 -7.20; Al 0.00 4.31 7.58; Ru 4.47 5.95 -4.60; Ru 1.49 2.34 8.33; Ru -1.49 2.34 8.33; Ru 4.47 -4.70 -5.96; Ru 1.49 0.68 -8.69; Ru -1.49 0.68 -8.69; Al 0.00 0.31 8.85; Al 2.98 2.65 -7.92; Al -2.98 2.65 -7.92; Al 0.00 -3.98 -7.96; Al 0.00 -1.40 -9.05; Al 2.98 4.31 7.59; Al -2.98 4.31 7.59; Al 2.98 0.31 8.85; Al 0.00 6.64 -6.58; Al -2.98 0.31 8.85; Al 2.98 -3.98 -7.95; Al -2.98 -3.98 -7.96; Ru 1.49 6.34 6.96; Ru -1.50 6.34 6.96; Ru 1.49 -4.26 8.44; Ru -1.49 -4.26 8.44; Al 2.98 -1.40 -9.05; Al -2.98 -1.40 -9.05; Ru 4.47 4.60 -7.21; Ru 4.47 2.34 8.33; Ru 4.47 0.68 -8.69; Al 2.98 6.64 -6.58; Al -2.98 6.64 -6.58; Ru 1.49 -1.65 9.69; Ru -1.49 -1.65 9.69; Ru 4.47 6.34 6.96; Al 0.00 5.26 -9.04; Ru 4.47 -4.26 8.44; Al 0.00 1.59 -10.43; Ru -1.49 -6.03 -8.62; Ru 1.49 -6.03 -8.62; Ru 1.49 -3.19 -10.14; Ru -1.49 -3.19 -10.14; Al 0.00 3.06 10.35; Ru 4.47 -1.65 9.69; Al 2.98 5.26 -9.04; Al -2.98 5.26 -9.04; Ru 1.49 4.97 9.61; Ru -1.49 4.97 9.61; Al 0.00 -6.35 8.92; Al 2.98 1.59 -10.43; Al -2.98 1.59 -10.43; Ru 1.49 0.96 10.84; Ru -1.49 0.96 10.84; Al 0.00 -3.57 10.58; Al 2.98 3.06 10.35; Al -2.98 3.06 10.35; Ru 1.49 3.67 -10.48; Ru -1.49 3.67 -10.48; Al 2.98 -6.35 8.92; Al -2.98 -6.35 8.92; Ru 4.47 -6.03 -8.62; Ru 0.00 -1.01 -11.45; Ru 4.47 -3.19 -10.14; Al 2.98 -3.57 10.58; Al -2.98 -3.57 10.58; Al 0.00 -5.18 -10.35; Ru 4.47 4.97 9.61; Ru 4.47 0.96 10.84; Ru 2.98 -1.01 -11.45; Ru -2.98 -1.01 -11.45; Al 2.98 -5.18 -10.35; Al -2.98 -5.18 -10.35; Ru 4.47 3.67 -10.48; Ru 1.49 -5.70 10.94; Ru -1.49 -5.70 10.94; Al 0.00 5.59 11.48; Al 2.98 5.59 11.48; Al -2.98 5.59 11.48; Ru 4.47 -5.70 10.94"}, "run_times": ["relaxations with the learned potential PET-MAD, which propose the guest's sites, 3 runs (128 to 204 atoms): 51 to 182 s each on 16 vCPUs (AMD EPYC, Intel Xeon).", "r²SCAN relaxation, 10 runs (128 to 204 atoms): 70 to 961 s each on 8 vCPUs (AMD EPYC, Intel Xeon).", "r²SCAN single point, with a search for lower electronic states, in the DFT code, 7 runs (128 to 204 atoms): 162 to 1,000 s each on 16 vCPUs (AMD EPYC).", "r²SCAN single point, with a search for lower electronic states, in the DFT code, 4 runs (128 to 204 atoms): 28 to 294 s each on one H200.", "PBEsol stresses of the perfect crystal, for its lattice, in the DFT code (2 atoms): 5 s on 16 vCPUs (AMD EPYC).", "PBEsol single point, with a search for lower electronic states, in the DFT code, 4 runs (128 to 204 atoms): 17 to 41 s each on one H200.", "RPBE stresses of the perfect crystal, for its lattice, in the DFT code (2 atoms): 5 s on 16 vCPUs (AMD EPYC).", "RPBE single point, with a search for lower electronic states, in the DFT code, 3 runs (128 to 204 atoms): 17 to 46 s each on one H200.", "RPBE single point, with a search for lower electronic states, in the DFT code (128 atoms): 21 s on one H100.", "PBEsol single point, with a search for lower electronic states, in the DFT code, 2 runs (204 atoms): 368 to 417 s each on 16 vCPUs (AMD EPYC).", "RPBE single point, with a search for lower electronic states, in the DFT code, 2 runs (204 atoms): 416 to 485 s each on 16 vCPUs (AMD EPYC, Intel Xeon).", "r²SCAN relaxation (204 atoms): 2,306 s on 16 vCPUs (AMD EPYC).", "r²SCAN relaxation, 2 runs (204 atoms): 42 to 53 s each on one H200.", "r²SCAN single point, with a search for lower electronic states, in the DFT code, 3 runs (128 to 432 atoms): 33 to 202 s each on one H100.", "r²SCAN relaxation (432 atoms): 12 s on one H100."]}